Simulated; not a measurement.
{"material": "amorphous Ti₀.₉Ga₀.₁O₁.₉₅ on GaN", "family": "amorphous insulators on GaN and silicon carbide", "design": {"channel": "GaN", "host": "Ti", "guest": "Ga", "share": 0.1, "nitrogen": 0}, "what": "one cell of amorphous Ti₀.₉Ga₀.₁O₁.₉₅", "formula": "Ga4Ti32O70", "method": "Quenched from the melt with the learned potential PET-MAD, which also gave the vibrations, and relaxed with its cell in r²SCAN (our DFT code). The gap with vibrations is from one snapshot, so its difference from the gap at rest is noisy. A gap is at Γ. It passes over one filled level for every 20 anions, and up to as many empty ones that are spread over fewer than ten atoms. The number of empty levels that are passed over is 0 in r²SCAN, 0 in HSE06, and in dielectric-dependent PBE0 0 at rest and 2 in the snapshot. So those four gaps may not all end on the same level. With no empty level passed over in each, and the same filled ones, the gaps would be 3.27, 4.48, 5.07 and 4.56 eV. Our DFT code is version 0.2.0, and VASP is version 6.6.1, in our patched build r10. PET-MAD gives forces in two ways, as the gradient of its energy and by a quicker direct prediction, which needn't agree with it. This cell was quenched with the gradient, and the glasses in the method's own check against measurements with the direct forces. The optical permittivity is from r²SCAN in VASP.", "check_against_measurements": {"summary": "Barriers for holes were compared with 18 photoemission values from three groups, mostly of simple oxides on GaN. A change of insulator within one group's values was 0.63 eV off, against 1.03 eV for predicting no change, but among the metal oxides alone it was hardly better than predicting no change. Barriers for electrons failed the same check (1.6 eV off, no better than no change), and oxynitrides, the interface's own dipole and the other properties are unchecked.", "properties": {"barrier for holes": {"bar": "missed, with an error in a change of 0.63 eV, where 0.5 was allowed and predicting no change gives 1.03", "least_change_taken_as_resolved": "0.65 eV"}}, "failed": {"barrier for electrons": "an error in a change of 1.63 eV, against a bar of 0.50 and 1.60 for predicting no change"}}, "known_limit": "Against 12 measured cases on GaN and SiC, ten of this method's conduction edges were within about 0.8 eV, as often high as low. MgO's was about 3 eV too low, and that of an oxide of Al and Ti 1.5 eV too high. So a change in the barrier for electrons between insulators was no better than predicting none.", "caveats": ["By our own rule, a cell is partly crystallised if its cations' strongest Bragg peak is over half a perfect crystal's. Glassy ones have 0.15 to 0.4 of it, and some lie between.", "The hybrid's gaps of these glasses can miss those of real films by about 2 eV either way. Silica's is 9.9 eV against a measured 8.9 (Afanas'ev and Stesmans, 2000), and MgO's barriers on GaN are 2.3 eV for holes and 0.1 for electrons, against a measured 1.2 and 2.8 (Supardan and colleagues, 2019)."], "quench_ps": 15.0, "partly_crystallised": false, "density_g_cm3": 3.358, "optical_permittivity_zz": 4.308, "gap_ev": {"r2scan": 3.266, "hse06": 4.48, "dielectric_dependent_pbe0": 5.074, "dielectric_dependent_pbe0_with_vibrations": 4.757}, "cations": {"Ga": {"anions_around": 4.25, "median_bond_angstrom": 1.869}, "Ti": {"anions_around": 5.156, "median_bond_angstrom": 1.895}}, "largest_force_left_ev_angstrom": 0.05, "structure_from_learned_potential": {"lattice_angstrom": [[11.339, 0.0, 0.0], [0.0, 11.339, 0.0], [0.0, 0.0, 11.339]], "sites_fractional": [["O", 0.9818, 0.0081, 0.7578], ["Ga", 0.8918, 0.0355, 0.4079], ["Ti", 0.9432, 0.6207, 0.2537], ["Ti", 0.0977, 0.9063, 0.2023], ["Ti", 0.9361, 0.993, 0.9531], ["Ti", 0.9352, 0.5552, 0.513], ["O", 0.6151, 0.8922, 0.5518], ["O", 0.4443, 0.3505, 0.977], ["O", 0.2554, 0.4453, 0.3326], ["O", 0.5303, 0.5922, 0.0813], ["O", 0.6168, 0.9624, 0.1628], ["O", 0.2768, 0.4833, 0.099], ["O", 0.5681, 0.6447, 0.515], ["Ti", 0.3525, 0.8622, 0.3678], ["O", 0.4973, 0.8278, 0.9759], ["Ti", 0.5146, 0.2071, 0.9506], ["Ga", 0.2908, 0.3936, 0.4804], ["Ti", 0.3819, 0.0084, 0.8205], ["Ga", 0.2519, 0.7884, 0.6821], ["Ti", 0.0154, 0.2678, 0.939], ["O", 0.0258, 0.8574, 0.913], ["O", 0.9729, 0.9697, 0.112], ["O", 0.7287, 0.2668, 0.6312], ["O", 0.1513, 0.3436, 0.5591], ["O", 0.5552, 0.1321, 0.5578], ["Ti", 0.1812, 0.6269, 0.082], ["Ti", 0.3948, 0.5083, 0.7084], ["O", 0.7898, 0.5977, 0.5716], ["O", 0.5028, 0.3874, 0.7083], ["Ti", 0.6702, 0.547, 0.4422], ["O", 0.0171, 0.5237, 0.6488], ["O", 0.4796, 0.9126, 0.7237], ["O", 0.0205, 0.6739, 0.4285], ["O", 0.8629, 0.6187, 0.8768], ["O", 0.1317, 0.2803, 0.0555], ["Ti", 0.8155, 0.8761, 0.1504], ["O", 0.7578, 0.1385, 0.4031], ["Ti", 0.5512, 0.8228, 0.1312], ["Ti", 0.0371, 0.285, 0.4498], ["O", 0.9313, 0.4042, 0.4632], ["O", 0.8001, 0.923, 0.9916], ["O", 0.8309, 0.5746, 0.3547], ["O", 0.1158, 0.0987, 0.9321], ["Ti", 0.1077, 0.4117, 0.7202], ["Ti", 0.6817, 0.1037, 0.2389], ["O", 0.8854, 0.7687, 0.7226], ["O", 0.9351, 0.7762, 0.2148], ["O", 0.6301, 0.7195, 0.7349], ["O", 0.084, 0.2873, 0.2973], ["Ti", 0.6739, 0.5649, 0.1523], ["O", 0.3605, 0.254, 0.449], ["O", 0.2684, 0.07, 0.7287], ["O", 0.2013, 0.0171, 0.1501], ["O", 0.7253, 0.4869, 0.7663], ["O", 0.3709, 0.02, 0.3521], ["O", 0.7988, 0.9738, 0.2762], ["O", 0.1641, 0.7695, 0.1393], ["Ti", 0.6571, 0.2333, 0.4895], ["O", 0.8959, 0.3616, 0.0193], ["Ti", 0.1831, 0.3857, 0.2128], ["Ti", 0.3997, 0.1735, 0.3249], ["O", 0.0612, 0.6235, 0.9743], ["O", 0.3081, 0.233, 0.194], ["O", 0.032, 0.9627, 0.3427], ["Ti", 0.931, 0.5221, 0.9799], ["O", 0.6998, 0.7467, 0.1475], ["O", 0.2994, 0.8588, 0.8336], ["O", 0.8525, 0.5729, 0.1195], ["O", 0.7952, 0.191, 0.1739], ["O", 0.0286, 0.4255, 0.8694], ["O", 0.4622, 0.569, 0.861], ["Ti", 0.2371, 0.147, 0.069], ["Ti", 0.4097, 0.7353, 0.879], ["Ti", 0.0627, 0.8359, 0.4568], ["O", 0.8937, 0.1573, 0.9458], ["O", 0.9103, 0.9069, 0.5135], ["O", 0.3814, 0.8158, 0.5167], ["O", 0.1951, 0.8311, 0.3477], ["O", 0.3862, 0.6925, 0.7064], ["O", 0.254, 0.4492, 0.7647], ["O", 0.0683, 0.2478, 0.7652], ["O", 0.9812, 0.1474, 0.4903], ["O", 0.7444, 0.0062, 0.7125], ["O", 0.6122, 0.5613, 0.2924], ["Ti", 0.5968, 0.0177, 0.6637], ["Ti", 0.5247, 0.7747, 0.601], ["Ga", 0.8718, 0.9226, 0.6694], ["Ti", 0.7619, 0.6428, 0.7322], ["O", 0.6004, 0.1737, 0.0776], ["O", 0.1481, 0.8642, 0.5832], ["O", 0.136, 0.6983, 0.7526], ["O", 0.4435, 0.8008, 0.2475], ["O", 0.5181, 0.1092, 0.809], ["O", 0.0763, 0.5328, 0.1936], ["Ti", 0.4169, 0.5071, 0.0067], ["Ti", 0.1137, 0.0941, 0.7719], ["O", 0.6867, 0.4089, 0.1044], ["O", 0.3568, 0.5133, 0.5567], ["Ti", 0.7487, 0.2769, 0.0447], ["O", 0.6351, 0.3963, 0.463], ["Ti", 0.6542, 0.3512, 0.7446], ["Ti", 0.0094, 0.7255, 0.8356], ["O", 0.3639, 0.107, 0.97], ["O", 0.663, 0.2766, 0.8922], ["O", 0.5617, 0.1898, 0.316], ["O", 0.3128, 0.6621, 0.9841]]}, "structure_after_r2scan": {"lattice_angstrom": [[11.286, 0.093, 0.062], [0.093, 11.215, -0.085], [0.062, -0.085, 11.453]], "sites_fractional": [["O", 0.9808, 0.0075, 0.7589], ["Ga", 0.8918, 0.0353, 0.4121], ["Ti", 0.9451, 0.6228, 0.2582], ["Ti", 0.0935, 0.9074, 0.2035], ["Ti", 0.9334, 0.995, 0.9576], ["Ti", 0.9324, 0.5594, 0.5174], ["O", 0.6254, 0.8889, 0.5567], ["O", 0.445, 0.3502, 0.9735], ["O", 0.2649, 0.4476, 0.3335], ["O", 0.5312, 0.6001, 0.0759], ["O", 0.6277, 0.9576, 0.1578], ["O", 0.282, 0.4876, 0.1], ["O", 0.5678, 0.6428, 0.5131], ["Ti", 0.3555, 0.8597, 0.3529], ["O", 0.5013, 0.8311, 0.9659], ["Ti", 0.515, 0.2035, 0.9505], ["Ga", 0.2907, 0.3912, 0.48], ["Ti", 0.3793, 0.0057, 0.8212], ["Ga", 0.2394, 0.7818, 0.699], ["Ti", 0.0173, 0.271, 0.9404], ["O", 0.0278, 0.8601, 0.9154], ["O", 0.9669, 0.9729, 0.1146], ["O", 0.7354, 0.2686, 0.6294], ["O", 0.1493, 0.3493, 0.559], ["O", 0.5568, 0.1326, 0.5613], ["Ti", 0.1848, 0.6302, 0.0784], ["Ti", 0.3959, 0.5042, 0.7055], ["O", 0.7845, 0.5974, 0.5774], ["O", 0.5046, 0.3795, 0.7059], ["Ti", 0.672, 0.5475, 0.439], ["O", 0.0062, 0.5233, 0.6547], ["O", 0.4727, 0.9114, 0.7156], ["O", 0.0233, 0.6752, 0.4338], ["O", 0.8547, 0.6215, 0.8857], ["O", 0.1315, 0.286, 0.0561], ["Ti", 0.8115, 0.878, 0.1501], ["O", 0.7598, 0.1424, 0.403], ["Ti", 0.5556, 0.8196, 0.1188], ["Ti", 0.0376, 0.2881, 0.45], ["O", 0.9287, 0.4081, 0.4625], ["O", 0.7985, 0.9221, 0.9915], ["O", 0.8314, 0.5847, 0.3627], ["O", 0.112, 0.1027, 0.932], ["Ti", 0.1049, 0.414, 0.7216], ["Ti", 0.6841, 0.1031, 0.2407], ["O", 0.8791, 0.7693, 0.7298], ["O", 0.9371, 0.7771, 0.2137], ["O", 0.6199, 0.7164, 0.7395], ["O", 0.0889, 0.2943, 0.2999], ["Ti", 0.6747, 0.5619, 0.1479], ["O", 0.3536, 0.2453, 0.4481], ["O", 0.2667, 0.0692, 0.7308], ["O", 0.193, 0.0225, 0.151], ["O", 0.7231, 0.485, 0.7735], ["O", 0.3722, 0.0186, 0.3356], ["O", 0.7973, 0.9714, 0.2825], ["O", 0.1712, 0.7746, 0.1368], ["Ti", 0.658, 0.2352, 0.4935], ["O", 0.8956, 0.3626, 0.0207], ["Ti", 0.1885, 0.3913, 0.2157], ["Ti", 0.3992, 0.1743, 0.3191], ["O", 0.0544, 0.628, 0.9831], ["O", 0.3092, 0.236, 0.1905], ["O", 0.0313, 0.9618, 0.3456], ["Ti", 0.9276, 0.5231, 0.9844], ["O", 0.7037, 0.7429, 0.1396], ["O", 0.2975, 0.8566, 0.8387], ["O", 0.8543, 0.5673, 0.13], ["O", 0.7952, 0.1902, 0.1736], ["O", 0.0302, 0.4294, 0.8739], ["O", 0.4661, 0.5655, 0.8557], ["Ti", 0.2347, 0.1489, 0.069], ["Ti", 0.4183, 0.7322, 0.8716], ["Ti", 0.0687, 0.8348, 0.4599], ["O", 0.8897, 0.1611, 0.949], ["O", 0.9145, 0.9084, 0.5189], ["O", 0.3988, 0.818, 0.4941], ["O", 0.1957, 0.83, 0.3463], ["O", 0.3811, 0.6918, 0.7016], ["O", 0.2542, 0.4481, 0.7614], ["O", 0.0649, 0.2502, 0.765], ["O", 0.9825, 0.15, 0.4901], ["O", 0.7427, 0.0117, 0.7183], ["O", 0.6164, 0.5552, 0.2881], ["Ti", 0.5958, 0.0174, 0.6652], ["Ti", 0.5226, 0.7779, 0.5959], ["Ga", 0.8694, 0.9233, 0.6723], ["Ti", 0.7558, 0.642, 0.7372], ["O", 0.601, 0.1707, 0.0759], ["O", 0.1548, 0.8565, 0.5869], ["O", 0.127, 0.688, 0.7619], ["O", 0.4457, 0.797, 0.2303], ["O", 0.516, 0.1042, 0.8098], ["O", 0.0829, 0.5383, 0.1986], ["Ti", 0.4199, 0.5099, 0.004], ["Ti", 0.1113, 0.0943, 0.7728], ["O", 0.6851, 0.4075, 0.0921], ["O", 0.3611, 0.5087, 0.5559], ["Ti", 0.7512, 0.2683, 0.0393], ["O", 0.6341, 0.3966, 0.4625], ["Ti", 0.656, 0.3472, 0.7463], ["Ti", 0.9994, 0.7255, 0.844], ["O", 0.3628, 0.105, 0.9709], ["O", 0.664, 0.2682, 0.8897], ["O", 0.5612, 0.1895, 0.316], ["O", 0.3139, 0.6609, 0.9756]]}, "run_times": ["r²SCAN and HSE06 on the channel's crystal in our DFT code (4 atoms): 11 s on 16 vCPUs (Intel Xeon).", "melt and quench of the insulator on the channel with PET-MAD, 10 runs (289 atoms): 696 to 1,691 s each on 16 vCPUs (AMD EPYC, Intel Xeon).", "r²SCAN relaxation of the stack in our DFT code, 10 runs (379 atoms): 372 to 1,015 s each on 16 vCPUs (AMD EPYC, Intel Xeon).", "melt, quench and vibrations of the glass with PET-MAD, on its energy's gradient, 6 runs (106 atoms): 3,658 to 5,012 s each on 4 vCPUs (AMD EPYC).", "r²SCAN relaxation of the glass in our DFT code, 6 runs (106 atoms): 174 to 737 s each on 16 vCPUs (AMD EPYC, Intel Xeon).", "levels of the glass in our DFT code, once with HSE06 and twice with dielectric-dependent PBE0, 6 runs (106 atoms): 296 to 1,195 s each on 16 vCPUs (AMD EPYC, Intel Xeon)."]}